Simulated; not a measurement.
{"property": "binding energies and charge levels of a defect pair", "host": "Hf₀.₅Zr₀.₅O₂ in hafnia's polar orthorhombic form, with Hf and Zr in alternate (001) planes", "formula": "HfZrO4", "space_group": "Pc", "defect": "La on a site of Zr next to Ta on a site of Hf", "symbol": "La_Zr–Ta_Hf", "method": "The defects' values and the gaps are calculated by DFT, and not measured. The main ones are the hybrid HSE06's, with PBE0's and r²SCAN's beside them where those were obtained. The program is the DFT code, a plane-wave PAW code, at 420 eV, with one mean-value k-point in each supercell. In every functional the cell is held at r²SCAN's lattice, and the host's sites and the distances between them are r²SCAN's. At each charge r²SCAN relaxed many starts in the small cell (sites, bonds made or broken, spins and random moves), and the best of those in the main cell. HSE06 then relaxed the best few at the charges that might be stable, with further starts where a carrier might settle on one atom. PBE0, whose gap is wider, relaxed HSE06's lowest states again. Charged cells have Kumagai and Oba's correction (Phys. Rev. B 89, 195205), by our own code, with the static permittivity. Band edges are the perfect crystal's in the same functional, a hybrid's from a coarse mesh plus r²SCAN's change to a fine one, and they aren't shifted to the measured gap. As a check of the size, r²SCAN's lowest structures were relaxed again in the large cell. There is no spin–orbit coupling, dispersion term or vibrational energy. Each run's spin is collinear and fixed. Open shells with no net spin were tried only on dangling bonds in a covalent crystal, or where some moments had turned over by themselves. Holes on separate anions were mostly tried only with parallel spins, so their net spin is undecided.", "known_error": "Against 60 measured levels of pairs, most of them in Si and none a deep one in an oxide, this method's HSE06 missed by 0.09 eV on average and by at most 0.42, so close levels or spins may be in the wrong order, and 14 of the 60 came out metastable or at or beyond a band's edge. Against 18 measured binding energies HSE06 missed by 0.21 eV on average and by at most 0.74, nearly always binding too strongly. Other functionals' values weren't checked against measurements. Levels in wide-gap oxides and nitrides are probably less sure, since they move with the share of exact exchange. The large cell moved about 95% of r²SCAN's levels and bindings by 0.09 eV or less, though it tends to move a layered host's further. Searching 61 defects again, with three times the random moves, found a lower state in HSE06 for 5 of them, by 0.2 to 0.5 eV, and at 7 of 183 stable charges.", "definitions": "The two parts are nearest neighbours of their kinds of site, and an interstitial lies beside its partner or on an atom beside it. A binding energy is the separate parts' energy less the pair's, so it's positive where they attract. At a fixed charge the parts share it in the cheapest way that their counted states allow, which may leave a hole (h⁺) or an electron (e⁻) to the crystal. At a given Fermi level each has its own stable charge, and electrons come and go at that level. A neutral defect is the lowest of its neutral state and its charged ones with their carriers given to the crystal, at the band's edge or self-trapped. Each charge has the lowest sites, shape and spin that were found for it, so a level may join states on unlike sites. Levels are thermodynamic. Stable charges, structures and unlabelled values are HSE06's. A level at or just beyond an edge is of a localised state, and may lie inside the real gap, above all where HSE06's is too narrow. Another functional's values are for the same charges, from its own valence band, and may lie outside its own gap. They're left out where no such state was obtained in it, or its lowest isn't counted. A state isn't counted if a carrier has over 30% of its weight spread on the far half of the atoms, so shallow, hydrogen-like levels are missing, and such a donor or acceptor shows as charged across the gap. Nor is one in which the host breaks down at an extreme charge, by joining its anions with more holes than the parts bring or by further atoms leaving their sites, though most that have a milder charge's shape do count, as do most pairs with v_O at +2. Such states weren't searched in full. A state's energy is its cell's less the perfect cell's, with its electrons exchanged at the valence band's top and no reservoir for its atoms. Its nearest atoms are in Å from its middle. An atom's moment is the spin in its share of the cell, which can be a neighbour's dangling bond's. A small v is a vacancy.", "notes_with_values_in_HSE06_unless_they_name_another_method": ["At charges of +5 and above the search is much less sure in this polar host. In HSE06, like defects in polar HfO₂ and Hf₀.₅Zr₀.₅O₂ differed there by up to 2 eV.", "Some of these results are doubtful; see the notes after them."], "band_gap_eV": {"HSE06": 5.58, "PBE0": 6.35, "r2SCAN": 4.47}, "binding_energies": {"at_fixed_charge": [{"reaction": "La_Zr(+1) + Ta_Hf(+1) → La_Zr–Ta_Hf(+2)", "binding_eV": {"HSE06": 0.05, "PBE0": 0.05, "r2SCAN": 0.04, "r2SCAN_in_the_large_cell": 0.02}}, {"reaction": "La_Zr(0) + Ta_Hf(+1) → La_Zr–Ta_Hf(+1)", "binding_eV": {"HSE06": 0.15, "PBE0": 0.17, "r2SCAN": 0.16, "r2SCAN_in_the_large_cell": 0.14}}, {"reaction": "La_Zr(-1) + Ta_Hf(+1) → La_Zr–Ta_Hf(0)", "binding_eV": {"HSE06": 0.32, "PBE0": 0.32, "r2SCAN": 0.31, "r2SCAN_in_the_large_cell": 0.3}}, {"reaction": "La_Zr(-1) + Ta_Hf(0) → La_Zr–Ta_Hf(-1)", "binding_eV": {"HSE06": 0.18, "PBE0": 0.18, "r2SCAN": 0.19, "r2SCAN_in_the_large_cell": 0.18}}, {"reaction": "La_Zr(-1) + Ta_Hf(-3) → La_Zr–Ta_Hf(-4)", "binding_eV": {"HSE06": 0.11, "PBE0": 0.11, "r2SCAN": 0.05, "r2SCAN_in_the_large_cell": -0.05}}], "by_fermi_level_in_HSE06": [{"fermi_level": "the host's own trapped hole's", "reaction": "La_Zr(+2) + Ta_Hf(+1) + e⁻ → La_Zr–Ta_Hf(+2)", "binding_eV": {"HSE06": -0.07}}, {"fermi_level": "mid-gap", "reaction": "La_Zr(-1) + Ta_Hf(+1) → La_Zr–Ta_Hf(0)", "binding_eV": {"HSE06": 0.32}}, {"fermi_level": "the conduction band's bottom", "reaction": "La_Zr(-1) + Ta_Hf(-4) → La_Zr–Ta_Hf(-4) + e⁻", "binding_eV": {"HSE06": -0.04}}], "between_neutral_defects_in_HSE06": {"binding_eV": {"HSE06": 4.23}, "with_their_carriers_in_the_crystal": []}}, "stable_charges_in_HSE06": [2, 1, 0, -1, -4], "charge_transition_levels": [{"transition": "(+2/+1)", "above_valence_band_eV": {"HSE06": 0.42, "PBE0": 0.79, "r2SCAN": -0.18, "r2SCAN_in_the_large_cell": -0.16}, "below_conduction_band_in_HSE06_eV": 5.16}, {"transition": "(+1/0)", "above_valence_band_eV": {"HSE06": 0.57, "PBE0": 0.96, "r2SCAN": -0.01, "r2SCAN_in_the_large_cell": -0.02}, "below_conduction_band_in_HSE06_eV": 5.02}, {"transition": "(0/-1)", "above_valence_band_eV": {"HSE06": 4.78, "PBE0": 5.18, "r2SCAN": 4.06, "r2SCAN_in_the_large_cell": 4.06}, "below_conduction_band_in_HSE06_eV": 0.8}, {"transition": "(-1/-4)", "above_valence_band_eV": {"HSE06": 5.15, "PBE0": 5.54, "r2SCAN": 4.35, "r2SCAN_in_the_large_cell": 4.37}, "below_conduction_band_in_HSE06_eV": 0.44}], "levels_of_metastable_charges_between": [{"transition": "(-1/-2)", "above_valence_band_eV": {"HSE06": 5.16, "PBE0": 5.57, "r2SCAN": 4.31, "r2SCAN_in_the_large_cell": 4.31}, "below_conduction_band_in_HSE06_eV": 0.42}, {"transition": "(-2/-3)", "above_valence_band_eV": {"HSE06": 5.14, "PBE0": 5.53, "r2SCAN": 4.35, "r2SCAN_in_the_large_cell": 4.35}, "below_conduction_band_in_HSE06_eV": 0.44}, {"transition": "(-3/-4)", "above_valence_band_eV": {"HSE06": 5.14, "PBE0": 5.53, "r2SCAN": 4.4, "r2SCAN_in_the_large_cell": 4.46}, "below_conduction_band_in_HSE06_eV": 0.44}], "parts_alone": {"La_Zr": {"stable_charges_in_HSE06": [2, 1, 0, -1], "charge_transition_levels": [{"transition": "(+2/+1)", "above_valence_band_eV": {"HSE06": 0.46, "PBE0": 0.84, "r2SCAN": -0.13, "r2SCAN_in_the_large_cell": -0.13}, "below_conduction_band_in_HSE06_eV": 5.12}, {"transition": "(+1/0)", "above_valence_band_eV": {"HSE06": 0.53, "PBE0": 0.91, "r2SCAN": -0.06, "r2SCAN_in_the_large_cell": -0.04}, "below_conduction_band_in_HSE06_eV": 5.06}, {"transition": "(0/-1)", "above_valence_band_eV": {"HSE06": 0.74, "PBE0": 1.12, "r2SCAN": 0.14, "r2SCAN_in_the_large_cell": 0.14}, "below_conduction_band_in_HSE06_eV": 4.85}]}, "Ta_Hf": {"stable_charges_in_HSE06": [1, 0, -1, -3, -4], "charge_transition_levels": [{"transition": "(+1/0)", "above_valence_band_eV": {"HSE06": 4.64, "PBE0": 5.03, "r2SCAN": 3.94, "r2SCAN_in_the_large_cell": 3.94}, "below_conduction_band_in_HSE06_eV": 0.94}, {"transition": "(0/-1)", "above_valence_band_eV": {"HSE06": 5.07, "PBE0": 5.48, "r2SCAN": 4.22, "r2SCAN_in_the_large_cell": 4.22}, "below_conduction_band_in_HSE06_eV": 0.51}, {"transition": "(-1/-3)", "above_valence_band_eV": {"HSE06": 5.14, "PBE0": 5.54, "r2SCAN": 4.35, "r2SCAN_in_the_large_cell": 4.33}, "below_conduction_band_in_HSE06_eV": 0.44}, {"transition": "(-3/-4)", "above_valence_band_eV": {"HSE06": 5.43, "PBE0": 5.83, "r2SCAN": 4.63, "r2SCAN_in_the_large_cell": 4.66}, "below_conduction_band_in_HSE06_eV": 0.15}], "levels_of_metastable_charges_between": [{"transition": "(-1/-2)", "above_valence_band_eV": {"HSE06": 5.23, "PBE0": 5.63, "r2SCAN": 4.44, "r2SCAN_in_the_large_cell": 4.39}, "below_conduction_band_in_HSE06_eV": 0.35}, {"transition": "(-2/-3)", "above_valence_band_eV": {"HSE06": 5.06, "PBE0": 5.45, "r2SCAN": 4.26, "r2SCAN_in_the_large_cell": 4.26}, "below_conduction_band_in_HSE06_eV": 0.53}]}}, "states": [{"method": "HSE06", "charge": 2, "stable_for_fermi_levels_eV": [0.0, 0.42], "net_spin_μB": 2, "structure": "One La lies on a 7-fold site of Zr, with 8 O at 2.29 to 2.94 Å. One Ta lies on a 7-fold site of Hf, with 7 O at 1.92 to 2.25 Å. Those two atoms are 3.50 Å apart. Its largest moments, in μB, are 0.64 on O, 0.53 on O, 0.39 on O and 0.31 on O.", "energy_eV": {"HSE06": 3722.448}, "of_which_Kumagai_Oba_correction_eV": 0.225, "nearest_atoms": ["La 1.19 -0.05 -1.28", "Ta -1.19 0.05 1.28", "O -2.06 -1.52 0.60", "O 0.45 -0.96 0.81", "O -0.25 1.37 0.07", "O -2.50 1.04 2.48", "O -0.75 -0.86 3.08", "O 0.08 1.42 2.51", "O -2.76 1.04 0.01", "O 2.58 1.18 0.05", "O 1.99 -2.07 -2.07", "O -0.05 1.50 -2.62", "O 2.79 1.16 -2.64", "O -0.97 -1.02 -2.09", "O 3.09 -1.52 0.42", "O -3.22 -1.59 -2.02", "O 2.68 -3.97 -2.56"], "next_state_found": {"method": "HSE06", "higher_by_eV": {"HSE06": 0.06}, "net_spin_μB": 2, "structure": "One La lies on a 7-fold site of Zr, with 8 O at 2.29 to 2.87 Å. One Ta lies on a 7-fold site of Hf, with 7 O at 1.92 to 2.27 Å. Those two atoms are 3.52 Å apart. Its largest moments, in μB, are 0.78 on O, 0.53 on O and 0.40 on O."}}, {"method": "HSE06", "charge": 1, "stable_for_fermi_levels_eV": [0.42, 0.57], "net_spin_μB": 1, "structure": "One La lies on a 7-fold site of Zr, with 8 O at 2.29 to 2.88 Å. One Ta lies on a 7-fold site of Hf, with 7 O at 1.93 to 2.24 Å. Those two atoms are 3.52 Å apart. Its largest moments, in μB, are 0.53 on O and 0.40 on O.", "energy_eV": {"HSE06": 3722.872}, "of_which_Kumagai_Oba_correction_eV": 0.067, "nearest_atoms": ["La 1.21 -0.06 -1.27", "Ta -1.21 0.06 1.27", "O -2.09 -1.50 0.57", "O 0.43 -0.94 0.83", "O -0.26 1.38 0.07", "O -2.54 1.04 2.47", "O -0.78 -0.85 3.09", "O 0.04 1.42 2.51", "O -2.78 1.03 0.00", "O 2.57 1.20 0.06", "O 2.00 -2.08 -2.10", "O -0.77 -1.02 -2.12", "O -0.04 1.52 -2.62", "O 2.78 1.18 -2.64", "O 3.05 -1.51 0.41", "O 2.67 -3.99 -2.56"], "next_state_found": {"method": "HSE06", "higher_by_eV": {"HSE06": 0.03}, "net_spin_μB": 1, "structure": "One La lies on a 7-fold site of Zr, with 8 O at 2.24 to 2.96 Å. One Ta lies on a 7-fold site of Hf, with 7 O at 1.93 to 2.27 Å. Those two atoms are 3.74 Å apart. Its largest moments, in μB, are 0.61 on O and 0.34 on O."}}, {"method": "HSE06", "charge": 0, "stable_for_fermi_levels_eV": [0.57, 4.78], "net_spin_μB": 0, "structure": "One La lies on a 7-fold site of Zr, with 8 O at 2.26 to 2.90 Å. One Ta lies on a 7-fold site of Hf, with 7 O at 1.92 to 2.29 Å. Those two atoms are 3.76 Å apart.", "energy_eV": {"HSE06": 3723.437}, "of_which_Kumagai_Oba_correction_eV": 0, "nearest_atoms": ["La -0.13 1.33 1.32", "Ta 0.13 -1.33 -1.32", "O 0.68 -0.54 0.34", "O -0.74 0.27 -1.94", "O 1.10 -2.60 -2.52", "O -1.20 -2.29 -0.09", "O 1.82 -0.31 -1.98", "O -1.45 -2.25 -2.54", "O 1.38 -2.76 -0.04", "O 1.28 2.55 2.66", "O -0.88 0.35 3.36", "O -2.12 0.33 0.46", "O -1.38 2.87 -0.07", "O 1.48 2.54 -0.06", "O -1.54 2.83 2.64", "O 1.74 -0.18 2.95"], "next_state_found": {"method": "HSE06", "higher_by_eV": {"HSE06": 0.03}, "net_spin_μB": 0, "structure": "One La lies on a 7-fold site of Zr, with 8 O at 2.21 to 2.91 Å. One Ta lies on a 7-fold site of Hf, with 7 O at 1.93 to 2.25 Å. Those two atoms are 3.51 Å apart."}}, {"method": "HSE06", "charge": -1, "stable_for_fermi_levels_eV": [4.78, 5.15], "net_spin_μB": 1, "structure": "One La lies on a 7-fold site of Zr, with 8 O at 2.25 to 2.93 Å. One Ta lies on a 7-fold site of Hf, with 7 O at 1.93 to 2.30 Å. Those two atoms are 3.74 Å apart. Its largest moments, in μB, are 0.67 on Ta.", "energy_eV": {"HSE06": 3728.219}, "of_which_Kumagai_Oba_correction_eV": 0.07, "nearest_atoms": ["La -0.14 1.33 1.30", "Ta 0.14 -1.33 -1.30", "O 0.66 -0.56 0.39", "O -0.79 0.36 -2.00", "O 1.15 -2.63 -2.56", "O 1.81 -0.24 -2.06", "O -1.30 -2.29 -0.04", "O -1.48 -2.27 -2.56", "O 1.26 2.56 2.64", "O 1.35 -2.81 -0.03", "O -2.14 0.35 0.46", "O -0.88 0.37 3.36", "O -1.39 2.88 -0.08", "O 1.47 2.55 -0.08", "O -1.55 2.84 2.63", "O 1.74 -0.19 2.96"], "next_state_found": {"method": "HSE06", "higher_by_eV": {"HSE06": 0.11}, "net_spin_μB": 1, "structure": "One La lies on a 7-fold site of Zr, with 8 O at 2.23 to 2.97 Å. One Ta lies on a 7-fold site of Hf, with 7 O at 2.00 to 2.27 Å. Those two atoms are 3.43 Å apart. Its largest moments, in μB, are 0.64 on Ta."}}, {"method": "HSE06", "charge": -2, "stable_for_fermi_levels_eV": null, "net_spin_μB": 0, "structure": "One La lies on a 7-fold site of Zr, with 8 O at 2.22 to 2.64 Å. One Ta lies 0.46 Å from a 7-fold site of Hf, with 6 O at 1.98 to 2.23 Å. Those two atoms are 3.66 Å apart.", "energy_eV": {"HSE06": 3733.379}, "of_which_Kumagai_Oba_correction_eV": 0.25}, {"method": "HSE06", "charge": -3, "stable_for_fermi_levels_eV": null, "net_spin_μB": 1, "structure": "One La lies on a 7-fold site of Zr, with 8 O at 2.23 to 2.58 Å. One Ta lies 0.55 Å from a 7-fold site of Hf, with 6 O at 2.01 to 2.38 Å and 1 Zr at 2.93 Å. Those two atoms are 3.61 Å apart. Its largest moments, in μB, are 0.55 on Ta.", "energy_eV": {"HSE06": 3738.517}, "of_which_Kumagai_Oba_correction_eV": 0.568}, {"method": "HSE06", "charge": -4, "stable_for_fermi_levels_eV": [5.15, 5.58], "net_spin_μB": 0, "structure": "One La lies on a 7-fold site of Zr, with 8 O at 2.26 to 2.87 Å. One Ta lies 0.59 Å from a 7-fold site of Hf, with 6 O at 2.08 to 2.39 Å. Those two atoms are 3.87 Å apart. Of the host's other atoms, these have drawn together: O–Zr from 3.23 to 2.41 Å and O–Hf from 3.45 to 2.79 Å.", "energy_eV": {"HSE06": 3743.655}, "of_which_Kumagai_Oba_correction_eV": 0.909, "nearest_atoms": ["La -0.30 -1.35 -1.34", "Ta 0.30 1.35 1.34", "O 0.23 1.70 3.39", "O -1.05 2.59 0.33", "O 1.15 -0.02 -0.04", "O 1.40 2.40 -0.16", "O 1.11 -0.44 2.36", "O 0.51 -3.22 -2.33", "O -1.93 -0.10 -0.26", "O -1.07 -2.41 0.64", "O -1.48 0.08 2.28", "O -1.54 0.12 -2.87", "O -2.27 -2.44 -2.33", "O 1.29 -0.24 -2.85", "O 1.56 -2.88 0.22", "Hf 2.34 3.49 1.28", "Zr 2.19 1.00 3.60"], "next_state_found": {"method": "HSE06", "higher_by_eV": {"HSE06": 0.22}, "net_spin_μB": 0, "structure": "One La lies on a 7-fold site of Zr, with 8 O at 2.23 to 2.60 Å. One Ta lies 0.61 Å from a 7-fold site of Hf, with 6 O at 2.03 to 2.37 Å, 1 Zr at 2.92 Å and 1 Hf at 2.93 Å. Those two atoms are 3.61 Å apart. Of the host's other atoms, these have drawn together: O–Hf from 3.45 to 2.77 Å."}}, {"method": "HSE06", "charge": -5, "stable_for_fermi_levels_eV": null, "net_spin_μB": 1, "structure": "One La lies on a 7-fold site of Zr, with 8 O at 2.25 to 2.88 Å. One Ta lies 0.62 Å from a 7-fold site of Hf, with 6 O at 2.09 to 2.41 Å. Those two atoms are 3.93 Å apart. Of the host's other atoms, these have drawn together: O–Zr from 3.23 to 2.46 Å, Zr–O from 3.23 to 2.65 Å and O–Hf from 3.45 to 2.77 Å. Its largest moments, in μB, are 0.66 on Ta.", "energy_eV": {"HSE06": 3749.416}, "of_which_Kumagai_Oba_correction_eV": 1.499}, {"method": "HSE06", "charge": -6, "stable_for_fermi_levels_eV": null, "net_spin_μB": 0, "structure": "One Ta lies 0.71 Å from a 7-fold site of Hf, with 5 O at 2.09 to 2.34 Å and 1 Hf at 2.92 Å. One La lies on a 7-fold site of Zr, with 8 O at 2.23 to 2.65 Å. Those two atoms are 4.15 Å apart. Of the host's other atoms, these have drawn together: O–Hf from 3.45 to 2.83 Å and O–Hf from 3.45 to 2.60 Å. Of the host's other atoms, these have drawn apart: Hf–O from 2.25 to 2.94 Å.", "energy_eV": {"HSE06": 3755.042}, "of_which_Kumagai_Oba_correction_eV": 2.067}, {"method": "HSE06", "charge": -7, "stable_for_fermi_levels_eV": null, "net_spin_μB": 1, "structure": "One La lies on a 7-fold site of Zr, with 8 O at 2.25 to 2.91 Å. One Ta lies 0.67 Å from a 7-fold site of Hf, with 6 O at 2.07 to 2.47 Å and 1 Hf at 2.93 Å. Those two atoms are 4.03 Å apart. Of the host's other atoms, these have drawn together: O–Zr from 3.23 to 2.45 Å, Zr–O from 3.23 to 2.71 Å, O–Hf from 3.45 to 2.60 Å and O–Hf from 3.45 to 2.56 Å. Of the host's other atoms, these have drawn apart: Hf–O from 2.25 to 3.11 Å. Its largest moments, in μB, are 0.41 on Zr.", "energy_eV": {"HSE06": 3760.927}, "of_which_Kumagai_Oba_correction_eV": 2.84}, {"method": "HSE06", "charge": -8, "stable_for_fermi_levels_eV": null, "net_spin_μB": 0, "structure": "One La lies on a 7-fold site of Zr, with 8 O at 2.25 to 2.93 Å. One Ta lies 0.66 Å from a 7-fold site of Hf, with 6 O at 2.08 to 2.48 Å and 1 Hf at 2.94 Å. Those two atoms are 4.05 Å apart. Of the host's other atoms, these have drawn together: O–Zr from 3.23 to 2.47 Å, O–Zr from 3.23 to 2.53 Å, O–Hf from 3.45 to 2.63 Å and O–Hf from 3.45 to 2.58 Å. Of the host's other atoms, these have drawn apart: Hf–O from 2.25 to 3.18 Å.", "energy_eV": {"HSE06": 3766.734}, "of_which_Kumagai_Oba_correction_eV": 3.634}], "search": {"charges_tried": [-8, -7, -6, -5, -4, -3, -2, -1, 0, 1, 2, 3], "r2SCAN_relaxations_in_the_small_cell": 611, "r2SCAN_relaxations_in_the_main_cell": 87, "HSE06_relaxations": 45}, "host_crystal": {"lattice": "relaxed in r²SCAN", "primitive_cell_Å": ["0.0000 5.0513 0.0000", "-0.0078 0.0000 5.0786", "5.2656 0.0000 -0.0080"], "atoms_Å": ["Hf 0.1747 1.1744 0.0010", "Zr 5.1052 3.8692 2.5347", "Zr 2.4724 1.1821 2.5387", "Hf 2.8075 3.8769 -0.0031", "O 0.6838 2.1651 1.8207", "O 4.5383 2.8609 4.3656", "O 1.9054 2.1904 4.3696", "O 3.3166 2.8862 1.8166", "O 1.2180 4.8622 3.8199", "O 4.0558 0.1906 1.2611", "O 1.4230 4.8608 1.2651", "O 3.8508 0.1891 3.8159"], "static_permittivity_in_r2SCAN_xx_yy_zz": [20.5, 25.8, 24.5], "supercells": {"small": {"atoms": 96, "nearest_image_Å": 10.5}, "main": {"atoms": 144, "nearest_image_Å": 12.5, "matrix": [[-2, 1, -1], [1, -2, -1], [-1, -2, 1]], "k_point": [0.188, 0.187, -0.25]}, "large": {"atoms": 312, "nearest_image_Å": 16}}}, "notes_on_the_results": {"notes_with_values_in_HSE06_unless_they_name_another_method": ["La_Zr–Ta_Hf(-4) has more electrons than such parts usually hold, near the conduction band, so some may be the host's own.", "La_Zr–Ta_Hf(+2) has a state in which atoms of the host have joined or left their sites to take the further holes, which isn't counted. It would lie under the less positive charges for a Fermi level below 0.77 eV. The state that is given lies 0.55 eV above it.", "La_Zr–Ta_Hf(+3) has a state in which atoms of the host have joined or left their sites to take the further holes, which isn't counted. It would lie under the less positive charges for a Fermi level below 0.63 eV.", "La_Zr(+2) has another spin within 0.1 eV, so its spin is undecided.", "As the cell gives it, La_Zr would also take the charge -3 within 0.5 eV of the conduction band. That isn't counted, as those electrons may be the host's own, and so may those of any level as near to that band.", "La_Zr(+1) has a state in which atoms of the host have joined or left their sites to take the further holes, which isn't counted. It would lie under the less positive charges for a Fermi level below 0.92 eV. The state that is given lies 0.58 eV above it.", "La_Zr(+2) has a state in which atoms of the host have joined or left their sites to take the further holes, which isn't counted. It would lie under the less positive charges for a Fermi level below 0.76 eV. The state that is given lies 0.55 eV above it.", "Ta_Hf(-3) has more electrons than such parts usually hold, near the conduction band, so some may be the host's own.", "Ta_Hf(-4) has more electrons than such parts usually hold, near the conduction band, so some may be the host's own.", "In HSE06 the host traps a hole by itself, 0.34 eV from the band's edge, so a further one that a defect holds no more than 0.05 eV deeper isn't counted."]}, "run_times": ["search of many r²SCAN relaxations, four at a time, in the small cell, 15 runs (96 atoms): 1,365 to 5,337 s each on 16 vCPUs (AMD EPYC, Intel Xeon).", "r²SCAN relaxation, in the main cell, 88 runs: 71 to 581 s each on 8 vCPUs (AMD EPYC, Intel Xeon).", "HSE06 band edges, in the primitive cell (12 atoms): 27 s on 32 vCPUs (AMD EPYC).", "r²SCAN band edges, in the primitive cell, 2 runs (12 atoms): 9 to 48 s each on 32 vCPUs (AMD EPYC).", "HSE06 relaxation, in the main cell, 46 runs: 7 to 28 s each on one H100.", "r²SCAN relaxation, in the large cell: 78 s on 32 vCPUs (AMD EPYC).", "r²SCAN relaxation, in the large cell, 9 runs: 7 to 22 s each on one H100.", "PBE0 relaxation, in the main cell, 10 runs: 6 to 13 s each on one H100.", "PBE0 band edges, in the primitive cell (12 atoms): 24 s on 32 vCPUs (AMD EPYC)."]}